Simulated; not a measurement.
{"formula": "Ca3SiO4Br2", "space_group": "P-1", "property": "band gap under pressure", "method": {"name": "r²SCAN, from cells of slightly less and more volume with the shape and atoms relaxed, at 0 K", "program": "dft", "known_error": "In our tests of r²SCAN on nine mostly stiff crystals without moments, the gap's dE/d ln V was on average 1.0 eV from the measured one and its dE/dP 7 meV per GPa, though a soft crystal's error per GPa can be many times that."}, "notes": ["The remaining notes are on the crystal's structure and ground state.", "The gap in r²SCAN is typically 20 to 30% too narrow, by our tests."], "values": {"gap_slope_with_pressure_meV_per_GPa": 91.6, "gap_slope_with_log_volume_eV": -4.78, "least_direct_gap_slope_with_log_volume_eV": -4.78, "hydrostatic_bulk_modulus_GPa": 52.2}, "structure": {"cell": {"a": 5.962, "b": 7.598, "c": 8.407, "alpha": 103.02, "beta": 104.9, "gamma": 90.15}, "sites": [["Ca", "2i", 0.1231, 0.26, 0.0298], ["Ca", "2i", 0.3172, 0.9232, 0.7003], ["Ca", "2i", 0.321, 0.4252, 0.6988], ["Si", "2i", 0.3782, 0.746, 0.9876], ["O", "2i", 0.2145, 0.9142, 0.9665], ["O", "2i", 0.2169, 0.566, 0.9684], ["O", "2i", 0.3991, 0.2108, 0.8447], ["O", "2i", 0.4902, 0.7053, 0.8231], ["Br", "2i", 0.2055, 0.6011, 0.3963], ["Br", "2i", 0.2116, 0.0971, 0.3994]], "relaxed_in": "r²SCAN", "starting_structure": "a calculated one from the Materials Cloud three-dimensional crystals database, as copied in the data set Massive Atomic Diversity"}, "ground_state": {"method": "r²SCAN", "program": "dft", "energy_above_hull_meV_per_atom": 17, "band_gap_eV": 5.17, "magnetic_order": "none"}, "notes_on_the_results": {"notes": ["With 2% less and more volume (steps of 0.02 in ln V), and the shape and atoms relaxed, the pressure changes by +1.13 and −0.96 GPa, which is a bulk modulus of 52.2 GPa. Each 1% of volume changes a by 0.18%, b by 0.38% and c by 0.46%, and the angles too.", "The r²SCAN gap changes by +95 meV when squeezed and by −96 meV when stretched, so dE/d ln V is −4.78 eV and dE/dP is 91.6 meV per GPa.", "The gap stays direct, so the least direct gap has nearly the same slope.", "The remaining notes are on the crystal's structure and ground state.", "The crystal lies 17 meV per atom above another structure of this formula, one built by analogy with a form of Ca₃SiO₄Cl₂, in space group P2_1/c."]}, "run_times": {"this_property": ["r²SCAN relaxation in a fixed cell, 11 runs (20 atoms, 120 k-points): from 28 s (3 steps) to 43 s (5 steps) on 16 vCPUs (AMD EPYC), summing to 6.4 min.", "r²SCAN single point with band energies, 3 runs (20 atoms, 36 k-points): from 16 s (bands at 76 k-points) to 21 s (bands at 52 k-points) on 16 vCPUs (AMD EPYC), summing to 56 s.", "Together these used 2.0 vCPU-hours."]}}